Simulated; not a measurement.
{"formula": "C2H10CeCl3O3", "space_group": "P-1", "property": "electric field gradients and quadrupole couplings", "method": {"name": "r²SCAN+rVV10", "program": "dft", "known_error": "In our tests on 74 crystals, none a known magnet or with a U, 83 quadrupole couplings lay typically 10% from the measured ones, but small ones can be far off, and in four salts with nearly degenerate d orbitals Fe's Mössbauer splittings were mostly 1.6 to 3 times too large."}, "notes": ["The gradients are for atoms at rest. Vzz is the tensor's principal value of largest size. A coupling is the size of eQVzz/h, for the isotope's tabulated quadrupole moment Q (Stone, IAEA, INDC(NDS)-0833, 2021). A site's number counts its element's sites in the structure's order.", "Spin–orbit coupling is left out, which can move the gradients at and beside Ce. In our tests it moved some heavy elements' by next to nothing, and Bi's in Bi₂Se₃ by over half.", "The gradients are those of the magnetic state, whose order, uneven filling of the orbitals or slight distortion can give a site a gradient or an asymmetry that the structure's symmetry forbids. Where it makes a site's atoms differ, the largest is given. An NQR line leaves out the hyperfine field of that order, which would split it.", "Our tests had no ²H. Where water or a CH₃, NH₃ or NH₄ group turns, a measured coupling is an average, and can be far smaller.", "The remaining notes are on the crystal's structure and ground state.", "r²SCAN leaves the 4f electron of trivalent Ce at the Fermi level, which can make an insulator a metal. A partly filled 4f shell has several states in r²SCAN, and a calculation can end in one that is up to 0.1 eV per atom above the lowest.", "r²SCAN+rVV10 can choose the wrong magnetic order, or give one to a crystal that really has none."], "caution": "Some of these results are doubtful; see the notes after them.", "structure": {"cell": {"a": 6.936, "b": 8.703, "c": 8.627, "alpha": 65.73, "beta": 73.05, "gamma": 89.29}, "sites": [["Ce", "2i", 0.0999, 0.2741, 0.4249], ["H", "2i", 0.0695, -0.0138, 0.7714], ["H", "2i", 0.1781, 0.5638, 0.0551], ["H", "2i", 0.2012, 0.2278, 0.8654], ["H", "2i", 0.2117, 0.0052, 0.9532], ["H", "2i", 0.3498, 0.7508, 0.1401], ["H", "2i", 0.3947, 0.1425, 0.7464], ["H", "2i", 0.4743, 0.7243, 0.9411], ["H", "2i", 0.4352, 0.785, 0.6436], ["H", "2i", 0.4562, 0.6389, 0.5852], ["H", "2i", 0.4679, 0.3957, 0.8583], ["C", "2i", 0.2371, 0.1217, 0.8308], ["C", "2i", 0.4124, 0.6604, 0.0866], ["O", "2i", 0.1015, 0.1078, 0.7371], ["O", "2i", 0.2583, 0.5245, 0.1376], ["O", "2i", 0.4685, 0.2882, 0.3858], ["Cl", "2i", 0.0723, 0.7273, 0.8397], ["Cl", "2i", 0.2207, 0.5209, 0.5366], ["Cl", "2i", 0.2495, 0.9881, 0.3734]], "relaxed_in": "r²SCAN+rVV10", "starting_structure": "a measured one from the Crystallography Open Database"}, "values": {"sites": {"Ce": {"Vzz_1e21_V_per_m2": null}, "H1": {"Vzz_1e21_V_per_m2": 3.34, "asymmetry": 0.17, "isotope": "2H", "quadrupole_coupling_size_MHz": 0.231, "highest_NQR_line_MHz": 0.183}, "H2": {"Vzz_1e21_V_per_m2": 3.52, "asymmetry": 0.16, "isotope": "2H", "quadrupole_coupling_size_MHz": 0.243, "highest_NQR_line_MHz": 0.192}, "H3": {"Vzz_1e21_V_per_m2": 2.75, "asymmetry": 0.1, "isotope": "2H", "quadrupole_coupling_size_MHz": 0.19, "highest_NQR_line_MHz": 0.147}, "H4": {"Vzz_1e21_V_per_m2": 2.72, "asymmetry": 0.1, "isotope": "2H", "quadrupole_coupling_size_MHz": 0.188, "highest_NQR_line_MHz": 0.146}, "H5": {"Vzz_1e21_V_per_m2": 2.7, "asymmetry": 0.09, "isotope": "2H", "quadrupole_coupling_size_MHz": 0.187, "highest_NQR_line_MHz": 0.144}, "H6": {"Vzz_1e21_V_per_m2": 2.69, "asymmetry": 0.09, "isotope": "2H", "quadrupole_coupling_size_MHz": 0.186, "highest_NQR_line_MHz": 0.144}, "H7": {"Vzz_1e21_V_per_m2": 2.76, "asymmetry": 0.09, "isotope": "2H", "quadrupole_coupling_size_MHz": 0.191, "highest_NQR_line_MHz": 0.147}, "H8": {"Vzz_1e21_V_per_m2": 4.04, "asymmetry": 0.13, "isotope": "2H", "quadrupole_coupling_size_MHz": 0.28, "highest_NQR_line_MHz": 0.218}, "H9": {"Vzz_1e21_V_per_m2": 3.71, "asymmetry": 0.13, "isotope": "2H", "quadrupole_coupling_size_MHz": 0.257, "highest_NQR_line_MHz": 0.201}, "H10": {"Vzz_1e21_V_per_m2": 2.78, "asymmetry": 0.1, "isotope": "2H", "quadrupole_coupling_size_MHz": 0.192, "highest_NQR_line_MHz": 0.149}, "C1": {"Vzz_1e21_V_per_m2": 4.93, "asymmetry": 0.06}, "C2": {"Vzz_1e21_V_per_m2": 4.79, "asymmetry": 0.04}, "O1": {"Vzz_1e21_V_per_m2": -15.9, "asymmetry": 0.84, "isotope": "17O", "quadrupole_coupling_size_MHz": 9.83, "highest_NQR_line_MHz": 2.67}, "O2": {"Vzz_1e21_V_per_m2": -16.3, "asymmetry": 0.81, "isotope": "17O", "quadrupole_coupling_size_MHz": 10.1, "highest_NQR_line_MHz": 2.76}, "O3": {"Vzz_1e21_V_per_m2": -15.1, "asymmetry": 0.68, "isotope": "17O", "quadrupole_coupling_size_MHz": 9.32, "highest_NQR_line_MHz": 2.6}, "Cl1": {"Vzz_1e21_V_per_m2": 3.4, "asymmetry": 0.97, "Vzz_axis": "at 83° to the line to its nearest atom, an H", "isotope": "35Cl", "quadrupole_coupling_size_MHz": 6.71, "highest_NQR_line_MHz": 3.84}, "Cl2": {"Vzz_1e21_V_per_m2": -4.25, "asymmetry": 0.44, "Vzz_axis": "at 88° to the line to its nearest atom, an H", "isotope": "35Cl", "quadrupole_coupling_size_MHz": 8.39, "highest_NQR_line_MHz": 4.33}, "Cl3": {"Vzz_1e21_V_per_m2": -4.07, "asymmetry": 0.53, "Vzz_axis": "at 29° to the line to its nearest atom, an H", "isotope": "35Cl", "quadrupole_coupling_size_MHz": 8.04, "highest_NQR_line_MHz": 4.21}}}, "ground_state": {"method": "r²SCAN+rVV10", "program": "dft", "energy_above_hull_meV_per_atom": 84, "magnetic_order": "ferromagnetic", "kind_of_order_is_decided_in_this_method": false}, "notes_on_the_results": {"notes": ["In 10²¹ V/m², Vzz comes out as +7.37 (asymmetry 0.67) at Ce. That isn't given as a value, since the f shell may be partly filled, and this calculation can't be relied on for which of its orbitals are filled.", "By Löwdin's projections, Cl1's p orbital along the axis of Vzz holds 1.80 electrons, and the two across it 1.88 each on average; Cl2's p orbital along the axis of Vzz holds 1.91 electrons, and the two across it 1.80 each on average; Cl3's p orbital along the axis of Vzz holds 1.90 electrons, and the two across it 1.81 each on average. These counts move charge from anions to cations, so they compare only between sites with like neighbours, and to about 0.03 electron. In our tests an imbalance of under 0.2 electron followed the gradient poorly.", "Where the asymmetry is near 1, Vzz's sign and axis say little.", "The remaining notes are on the crystal's structure and ground state.", "The magnetic order is undecided, since the lowest states are too close to rank with confidence.", "The gap depends on the order: in r²SCAN+rVV10 and on the same k-points, another state, with opposed spins and no net moment, has a gap that is 0.05 eV wider.", "Beside the open 4f shell of trivalent Ce, the gap in r²SCAN+rVV10 usually opens at the 4f levels, and one of this size was typically a third of HSE06's in our tests."]}, "run_times": {"this_property": ["r²SCAN+rVV10 single point with electric field gradients (38 atoms, 96 k-points, spin-polarised): 4.7 min on 16 vCPUs (AMD EPYC).", "r²SCAN+rVV10 single point (38 atoms, 96 k-points, spin-polarised): 5.6 min on 16 vCPUs (AMD EPYC).", "Together these used 2.7 vCPU-hours."]}}